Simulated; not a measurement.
{"formula": "Li2GeO3", "space_group": "Cmc2_1", "property": "relaxed structure and ground state", "method": {"name": "optB88-vdW", "program": "VASP 6.6.1", "in_general": "The crystal is relaxed with density functional theory in VASP, a plane-wave PAW code, using optB88-vdW, a nonlocal van der Waals functional, with spin. DFT starts from a learned potential's guess (PET-MAD or PET-OMat) where that lies near the starting structure, and from the starting structure too where the guess goes far. A few collinear magnetic orders are tried wherever a moment survives, and the relaxation keeps the starting symmetry unless such an order lowers it. All this is at 0 K, for perfectly ordered crystals, without zero-point energy, spin–orbit coupling or a Hubbard U. VASP gives the energies, forces and stresses, and our own optimiser moves the atoms and the cell, with the stress corrected for the finite cutoff."}, "values": {"volume_Å3_per_atom": 10.76, "density_g_per_cm3": 3.46, "formation_energy_eV_per_atom": -2.16, "band_gap_eV": 3.63, "least_direct_gap_eV": 3.72, "magnetic_order": "none"}, "structure": {"cell": {"a": 9.621, "b": 5.474, "c": 4.902}, "sites": [["Li", "8b", 0.175, 0.1588, 0], ["Ge", "4a", 0, 0.3201, 0.4906], ["O", "4a", 0, 0.3622, 0.8637], ["O", "8b", 0.1545, 0.1803, 0.3956]], "relaxed_in": "optB88-vdW", "starting_structure": "a measured one from the Crystallography Open Database", "before_relaxation": {"space_group": "Cmc2_1", "cell": {"a": 9.634, "b": 5.481, "c": 4.843}, "sites": [["Li", "8b", 0.1758, 0.156, 0], ["Ge", "4a", 0, 0.3218, 0.4847], ["O", "4a", 0, 0.3685, 0.855], ["O", "8b", 0.1522, 0.1827, 0.3933]]}}, "measured": ["Measured at an unlisted temperature: a = 9.634 Å, b = 5.481 Å and c = 4.843 Å (Zeitschrift für Kristallographie 154, 77, 1981; COD 8103600). The relaxed volume is 0.9% larger. In the measured cell, the relaxed fractional coordinates put every atom within 0.05 Å of its measured place."], "notes_on_the_results": {"notes": ["Relaxed Li₂GeO₃: space group Cmc2_1, 12 atoms in the primitive cell, 10.76 Å³ per atom, 3.46 g/cm³", "Neighbours: Li has 4 O at 1.93 to 2.13 Å [LiO₄ tetrahedron, uneven bonds, angles 102 to 117°]. Ge has 4 O (2 at 1.74, 1 at 1.84 and 1 at 1.85 Å) [GeO₄ tetrahedron, angles 102 to 118°]. O1 has 2 Ge at 1.84 and 1.85 Å (117° apart) and 2 Li at 2.13 Å. O2 has 1 Ge at 1.74 Å and 3 Li (1 at 1.93, 1 at 1.94 and 1 at 1.95 Å). The shortest Li–Li distance is 3.01 Å, Li–Ge 3.07 Å and Ge–Ge 3.14 Å.", "Formation energy: −2.160 eV per atom, from bcc Li (space group Im-3m), Ge (space group Fd-3m) and O₂ molecules.", "Magnetism: no moments survive from a start with parallel spins.", "Band gap (optB88-vdW): 3.63 eV, indirect, from the zone-boundary point k = (0, 0, 0.5) to Γ. The least direct gap is 3.72 eV, at Γ. Here k is in the reciprocal axes of the conventional cell."]}, "run_times": {"this_calculation": ["VASP, optB88-vdW single point, 2 runs (12 atoms): 54 s (144 k-points) and 91 s (32 k-points, spin-polarised, light settings) on 16 vCPUs.", "The learned potential PET-OMat, finite-difference Hessian to precondition DFT's relaxation (12 atoms): 9 s on 4 vCPUs (AMD EPYC).", "VASP, optB88-vdW relaxation (12 atoms, 32 k-points, 3 steps): 74 s on 16 vCPUs (AMD EPYC).", "VASP, optB88-vdW single point with band energies (12 atoms, 72 k-points, bands at 126 k-points): 79 s on 16 vCPUs (Intel Xeon).", "Together these used 80 vCPU-minutes."]}}